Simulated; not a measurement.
{"material": "amorphous SiO₂/largely crystalline HfO₂ with an oxide layer of 50% Y and 50% Zr", "family": "dipole layers between amorphous silica and largely crystalline hafnia", "design": {"dopant": "Y", "codopant": "Zr", "share": 50}, "added_cations_1e14_per_cm2": {"Y": 3.63, "Zr": 3.63}, "method": "Learned potentials made this structure. NEP89 quenched the two films, and PET-MAD relaxed them, and then, with every mass set to 25 u, melted the middle of the stack at 5000 K, held it at 3200 K for 4.5 ps, cooled it to 1400 K in 9 ps and then to 100 K, and relaxed it. r²SCAN at 500 eV (PAW, Γ point, dipole correction) then relaxed it for up to 12 steps, towards 0.12 eV/Å. Atoms tagged 0 stayed where the potentials put them, and those tagged 2 moved as one body. The undoped stacks' and crystalline oxides' values were calculated beforehand in the DFT code, with the same PAW files. A threshold shift is the vacuum step of a blank, which is the same stack with a layer of HfO₂, less this stack's.", "check_against_measurements": "This method missed its check: for six elements, differences between mean shifts were 0.32 V off, where 0.25 was allowed and predicting no change gives 0.44. That supports a large change's direction, and not its size. The other quantities are unchecked. Measured with Y alone, in other stacks: −0.14 V for 0.1 nm of its oxide, and −0.22 V for 0.7 nm (Zheng et al., IEEE Transactions on Electron Devices, 2022). No measured shift was compared for Zr.", "limits": "There is no silicon channel, gate metal or fixed charge, and the layer was put at the interface by hand. The potentials have no explicit long-range electrostatics. PET-MAD's energies favour large dipoles more than r²SCAN's do, so it probably exaggerates differences between layers. The slab's free faces can set its gap. The melt's height is fixed by an assumed volume for each oxide, which the added thickness mostly repeats.", "note": "This is one small glass. Its step scatters from glass to glass by 0.6 to 1.2 V, depending on the layer, so only the mean of many is a prediction. A state's shares are as the DFT code divides it among the atoms, and another division would give other shares.", "zero_of_the_shifts": "The blank only adds HfO₂ to HfO₂, which should shift nothing, yet its vacuum step lies 0.26 ± 0.05 V from that of the stack with no layer, for an unknown cause. So the zero of these shifts is unsure by about that much, and those from the blank were mostly more negative than the measured ones.", "threshold_shift_of_all_cells_V": {"mean": -0.286, "standard_error": 0.068, "cells": 128, "mean_from_the_stack_with_no_layer": -0.021}, "r2SCAN": {"vacuum_step_hafnia_less_silica_eV": -0.618, "slab_gap_eV": 4.012, "highest_filled_state_shares": {"O": 0.95, "Si": 0.0, "Hf": 0.05, "Y": 0.0, "Zr": 0.0}, "lowest_empty_state_shares": {"O": 0.41, "Si": 0.01, "Hf": 0.34, "Y": 0.02, "Zr": 0.22}, "threshold_shift_V": -0.907, "largest_force_left_eV_per_angstrom": 0.115, "dopants": {"Y": {"effective_coordination_number": 5.38, "oxygen_bond_angstrom": 2.264, "share_of_its_oxygens_on_Si": 0.38, "share_of_its_oxygens_on_Hf": 0.58}, "Zr": {"effective_coordination_number": 5.23, "oxygen_bond_angstrom": 2.087, "share_of_its_oxygens_on_Si": 0.28, "share_of_its_oxygens_on_Hf": 0.78}}, "Si_O_Si_bridges": 41, "oxygens_on_one_Si": 14, "O_O_bonds": 0}, "structure_from_the_learned_potentials": {"cell_angstrom": [10.5, 10.5, 29.0], "elements": "O Si Si O O O Si O O O O Si O Si Si O Si Si O O O Si Si O O O O O O O O O Si O O O Si Si O O O Si O O O O Si O Si O Si O O O O Si O O Si Si O O Si Si O O Si O Si O O O Hf O O Hf O O Hf O O O Hf Hf Hf O O Hf O O Hf O O Hf O O O Hf O O O O O O Hf Hf O O O O O O O O O O O Hf Hf O O O O O O Hf Hf O O Hf O O Hf Hf Hf O O O O Hf O Hf Hf Hf Y Zr O O O O O O Zr Y O O Zr O Y O O Zr O O Y O", "tags": "1101111001111010111110111011011110010100000000110000011001111100100100001221221122211221221112221111111221112112122212211121221222112222211112211111111111111111111111", "positions_angstrom": [[1.426, 2.289, 9.18], [1.955, 8.562, 9.319], [0.545, 3.571, 8.734], [2.552, 6.52, 13.331], [0.232, 4.517, 10.044], [6.506, 3.536, 12.598], [4.946, 0.362, 12.067], [4.433, 6.752, 5.147], [5.133, 9.379, 5.643], [6.438, 10.418, 12.726], [4.832, 5.473, 9.366], [9.614, 5.507, 10.733], [9.032, 2.847, 14.373], [8.955, 9.348, 6.784], [6.971, 9.879, 14.182], [5.259, 4.156, 5.203], [10.148, 8.293, 11.443], [0.613, 9.934, 14.1], [1.627, 1.504, 11.668], [5.108, 0.76, 10.501], [8.812, 4.332, 11.589], [8.358, 6.497, 8.037], [1.334, 0.997, 10.199], [6.851, 6.029, 11.586], [3.031, 4.855, 15.356], [4.256, 7.725, 7.584], [8.902, 6.344, 9.544], [9.881, 6.707, 11.812], [6.817, 6.023, 7.961], [4.538, 1.677, 12.908], [10.486, 9.026, 12.848], [7.842, 8.571, 13.697], [5.96, 10.411, 9.362], [9.848, 2.943, 7.76], [9.446, 10.3, 7.998], [7.755, 0.433, 15.133], [4.066, 5.213, 5.581], [2.683, 4.937, 13.729], [5.896, 3.523, 7.613], [5.955, 1.586, 5.688], [10.474, 4.151, 5.47], [6.244, 3.152, 6.067], [1.408, 8.662, 7.82], [2.59, 8.597, 5.58], [10.284, 9.016, 5.858], [8.441, 7.936, 7.357], [7.146, 4.494, 11.445], [10.163, 0.744, 10.275], [6.064, 0.06, 6.301], [7.864, 3.404, 5.881], [1.165, 8.214, 6.287], [2.559, 4.74, 5.133], [1.379, 4.453, 7.636], [7.506, 0.497, 9.541], [3.979, 4.25, 13.0], [1.242, 4.994, 6.085], [0.971, 6.608, 6.116], [2.808, 7.126, 9.382], [5.076, 3.136, 13.35], [8.988, 10.376, 9.576], [5.966, 8.888, 9.846], [6.885, 4.006, 9.915], [9.262, 3.897, 6.545], [3.867, 6.323, 8.374], [2.2, 10.175, 9.681], [5.434, 0.229, 7.801], [4.122, 8.143, 5.986], [8.916, 9.021, 10.604], [6.134, 4.733, 8.674], [9.126, 5.378, 7.187], [7.634, 10.082, 6.144], [3.843, 5.244, 7.18], [3.708, 8.798, 17.665], [5.522, 7.691, 22.05], [5.521, 10.414, 21.856], [2.183, 1.566, 18.712], [9.021, 7.69, 22.048], [7.273, 5.204, 23.811], [10.283, 3.617, 18.1], [5.855, 9.38, 15.27], [9.024, 10.414, 21.857], [0.271, 2.764, 23.861], [9.021, 3.912, 23.438], [7.38, 3.052, 18.766], [9.568, 1.376, 15.774], [3.77, 5.205, 23.812], [9.02, 2.44, 22.048], [3.483, 8.17, 13.781], [3.771, 8.013, 23.863], [7.271, 2.763, 23.867], [8.992, 0.252, 19.544], [0.482, 0.606, 19.997], [8.594, 3.179, 16.826], [9.023, 9.161, 23.44], [0.272, 8.013, 23.863], [0.272, 10.455, 23.814], [3.528, 7.716, 15.843], [2.087, 5.377, 19.506], [6.201, 2.237, 17.45], [0.469, 6.816, 15.528], [5.774, 4.237, 19.001], [8.762, 5.002, 18.692], [4.021, 8.974, 19.713], [0.27, 5.205, 23.812], [2.022, 3.911, 23.438], [2.101, 6.264, 16.509], [3.578, 5.155, 17.985], [8.071, 5.899, 14.788], [7.271, 10.454, 23.814], [7.13, 1.434, 20.135], [5.559, 3.167, 14.904], [9.023, 5.164, 21.854], [3.713, 6.33, 20.287], [2.022, 10.414, 21.857], [5.522, 5.165, 21.855], [5.522, 2.44, 22.051], [10.132, 9.568, 15.366], [5.522, 3.911, 23.438], [7.271, 6.576, 22.338], [1.443, 3.435, 19.397], [0.276, 1.024, 14.073], [0.44, 6.513, 20.232], [2.022, 2.439, 22.049], [0.854, 5.31, 17.786], [3.772, 2.764, 23.864], [3.771, 1.324, 22.34], [4.74, 3.629, 17.014], [7.272, 8.013, 23.865], [2.021, 5.165, 21.855], [2.022, 9.161, 23.439], [6.229, 5.027, 16.475], [7.172, 6.738, 20.166], [0.271, 6.575, 22.337], [5.522, 9.161, 23.44], [0.27, 1.325, 22.338], [2.021, 7.691, 22.047], [3.771, 10.455, 23.815], [3.327, 2.338, 17.367], [8.74, 0.45, 17.514], [5.393, 6.149, 19.279], [5.089, 10.297, 17.681], [7.271, 1.325, 22.34], [3.771, 6.576, 22.337], [9.055, 6.807, 19.538], [6.37, 8.035, 11.8], [9.25, 7.64, 15.089], [2.236, 7.425, 18.271], [9.255, 2.388, 19.3], [0.524, 2.032, 17.075], [2.139, 9.587, 14.275], [9.745, 8.728, 19.301], [3.734, 1.285, 20.087], [7.569, 4.014, 15.222], [0.102, 2.718, 12.649], [2.21, 10.131, 18.1], [0.869, 8.207, 10.443], [5.323, 10.483, 19.737], [1.323, 4.191, 13.37], [6.06, 7.017, 15.627], [4.168, 9.454, 12.278], [5.382, 7.475, 17.785], [7.035, 9.907, 17.077], [7.947, 8.085, 16.558], [5.267, 7.309, 13.604], [1.468, 9.026, 19.902], [7.171, 9.629, 19.106]]}, "structure_after_r2SCAN": {"cell_angstrom": [10.5, 10.5, 29.0], "elements": "O Si Si O O O Si O O O O Si O Si Si O Si Si O O O Si Si O O O O O O O O O Si O O O Si Si O O O Si O O O O Si O Si O Si O O O O Si O O Si Si O O Si Si O O Si O Si O O O Hf O O Hf O O Hf O O O Hf Hf Hf O O Hf O O Hf O O Hf O O O Hf O O O O O O Hf Hf O O O O O O O O O O O Hf Hf O O O O O O Hf Hf O O Hf O O Hf Hf Hf O O O O Hf O Hf Hf Hf Y Zr O O O O O O Zr Y O O Zr O Y O O Zr O O Y O", "tags": "1101111001111010111110111011011110010100000000110000011001111100100100001221221122211221221112221111111221112112122212211121221222112222211112211111111111111111111111", "positions_angstrom": [[1.441, 2.298, 9.159], [1.954, 8.573, 9.319], [0.545, 3.571, 8.734], [2.413, 6.615, 13.029], [0.214, 4.508, 10.04], [6.411, 3.642, 12.547], [4.793, 0.436, 11.891], [4.433, 6.752, 5.147], [5.133, 9.379, 5.643], [6.287, 10.493, 12.508], [4.83, 5.469, 9.363], [9.618, 5.526, 10.729], [8.861, 2.935, 14.144], [8.955, 9.348, 6.784], [6.801, 9.976, 13.966], [5.259, 4.156, 5.203], [10.125, 8.312, 11.416], [0.481, 9.999, 14.066], [1.622, 1.5, 11.646], [5.021, 0.828, 10.341], [8.783, 4.36, 11.558], [8.358, 6.497, 8.037], [1.338, 1.009, 10.177], [6.867, 6.074, 11.466], [2.885, 4.962, 15.071], [4.256, 7.725, 7.584], [8.935, 6.362, 9.526], [9.861, 6.733, 11.793], [6.817, 6.023, 7.961], [4.402, 1.774, 12.692], [10.369, 9.058, 12.825], [7.699, 8.681, 13.505], [5.958, 10.445, 9.33], [9.848, 2.943, 7.76], [9.446, 10.3, 7.998], [7.539, 0.552, 14.899], [4.066, 5.213, 5.581], [2.546, 5.042, 13.447], [5.896, 3.523, 7.613], [5.955, 1.586, 5.688], [10.474, 4.151, 5.47], [6.244, 3.152, 6.067], [1.408, 8.662, 7.82], [2.59, 8.597, 5.58], [10.284, 9.016, 5.858], [8.441, 7.936, 7.357], [7.135, 4.537, 11.389], [10.15, 0.797, 10.253], [6.064, 0.06, 6.301], [7.864, 3.404, 5.881], [1.165, 8.214, 6.287], [2.559, 4.74, 5.133], [1.379, 4.453, 7.636], [7.5, 0.532, 9.537], [3.845, 4.354, 12.708], [1.242, 4.994, 6.085], [0.971, 6.608, 6.116], [2.801, 7.126, 9.375], [4.896, 3.229, 13.153], [8.982, 10.408, 9.563], [5.947, 8.921, 9.784], [6.891, 3.979, 9.887], [9.262, 3.897, 6.545], [3.867, 6.323, 8.374], [2.191, 10.191, 9.645], [5.434, 0.229, 7.801], [4.122, 8.143, 5.986], [8.927, 9.041, 10.541], [6.134, 4.733, 8.674], [9.126, 5.378, 7.187], [7.634, 10.082, 6.144], [3.843, 5.244, 7.18], [3.392, 8.977, 17.371], [5.133, 7.919, 21.72], [5.132, 10.642, 21.527], [1.83, 1.763, 18.394], [8.632, 7.918, 21.719], [6.884, 5.432, 23.482], [9.932, 3.82, 17.836], [5.66, 9.458, 15.007], [8.635, 10.642, 21.527], [-0.118, 2.992, 23.532], [8.633, 4.14, 23.108], [7.028, 3.217, 18.457], [9.324, 1.49, 15.572], [3.382, 5.433, 23.482], [8.631, 2.668, 21.719], [3.316, 8.254, 13.57], [3.382, 8.241, 23.534], [6.882, 2.991, 23.537], [8.657, 0.454, 19.289], [0.144, 0.81, 19.664], [8.278, 3.301, 16.554], [8.634, 9.389, 23.11], [-0.117, 8.241, 23.533], [-0.116, 10.683, 23.484], [3.364, 7.778, 15.59], [1.715, 5.578, 19.22], [5.844, 2.34, 17.216], [0.322, 6.963, 15.175], [5.449, 4.403, 18.723], [8.459, 5.25, 18.337], [3.683, 9.203, 19.392], [-0.118, 5.433, 23.482], [1.633, 4.139, 23.108], [1.889, 6.367, 16.234], [3.275, 5.322, 17.71], [7.889, 6.014, 14.589], [6.882, 10.682, 23.484], [6.763, 1.628, 19.838], [5.292, 3.243, 14.714], [8.634, 5.392, 21.524], [3.315, 6.564, 19.969], [1.634, 10.642, 21.527], [5.133, 5.393, 21.526], [5.133, 2.668, 21.721], [9.941, 9.67, 15.288], [5.133, 4.139, 23.109], [6.882, 6.804, 22.008], [1.098, 3.631, 19.109], [0.128, 1.08, 13.956], [0.069, 6.728, 19.886], [1.633, 2.667, 21.719], [0.572, 5.452, 17.439], [3.383, 2.992, 23.534], [3.382, 1.552, 22.01], [4.421, 3.775, 16.731], [6.883, 8.241, 23.536], [1.632, 5.393, 21.525], [1.633, 9.389, 23.109], [6.011, 5.096, 16.209], [6.815, 6.92, 19.862], [-0.118, 6.803, 22.007], [5.134, 9.389, 23.11], [-0.119, 1.553, 22.009], [1.632, 7.919, 21.717], [3.383, 10.683, 23.485], [2.999, 2.503, 17.046], [8.424, 0.628, 17.273], [5.028, 6.3, 19.042], [4.796, 10.434, 17.35], [6.882, 1.553, 22.01], [3.382, 6.804, 22.008], [8.676, 7.046, 19.196], [6.284, 8.044, 11.708], [9.054, 7.74, 14.901], [1.913, 7.604, 17.93], [8.906, 2.612, 19.042], [0.226, 2.213, 16.851], [2.012, 9.674, 14.234], [9.41, 8.956, 19.025], [3.379, 1.503, 19.765], [7.337, 4.12, 14.922], [-0.0, 2.723, 12.51], [1.896, 10.32, 17.782], [0.894, 8.239, 10.474], [4.978, 10.731, 19.4], [1.193, 4.282, 13.091], [5.84, 7.106, 15.474], [3.981, 9.561, 12.11], [5.096, 7.624, 17.554], [6.758, 10.028, 16.836], [7.733, 8.188, 16.388], [5.092, 7.364, 13.413], [1.129, 9.219, 19.569], [6.84, 9.813, 18.851]]}, "run_times": ["melt and quench of 2 cells with the learned potential PET-MAD, 64 runs (166 atoms): 2,063 to 6,118 s each on 4 vCPUs (AMD EPYC, Intel Xeon).", "r²SCAN relaxation, 128 runs (166 atoms): 125 to 1,102 s each on 16 vCPUs (AMD EPYC, Intel Xeon).", "HSE06 single point, 4 runs (166 atoms): 423 to 1,475 s each on 16 vCPUs (AMD EPYC, Intel Xeon)."]}